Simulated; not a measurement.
{"formula": "CsCu2I2Br", "space_group": "P2_1/m", "property": "relaxed structure and formation energy", "method": {"name": "r²SCAN+rVV10", "program": "our DFT code"}, "notes": ["A learned potential took the relaxation's first steps, and DFT finished it. No distortion of lower symmetry was looked for, except any that an order of spins or orbitals brings, so the crystal may be unstable against one.", "The values with spin–orbit coupling rest on a further run, with no atom moved. All the others leave it out. In our tests on six compounds, our DFT code and VASP differed by 0.01 eV per atom on average in the coupling's effect on the formation energy.", "The hull is built from a list of measured and predicted phases of these elements, in the same method. Most of those were relaxed by a learned potential and then loosely by DFT, which in a few left the potential's cell as it was.", "In our tests the cohesive energies of 22 transition metals missed by 0.4 eV per atom on average, and a compound carries its elements' errors in proportion.", "A label such as I1 counts that element's sites, in the structure's order.", "The formation energy is relative to bcc Cs, fcc Cu, solid I₂ and solid Br₂.", "Our list of phases has no other structure of this formula, so none was compared.", "r²SCAN binds monovalent Cu in halides too weakly against divalent Cu and the metal, by 0.3 to 0.5 eV for each Cu atom in our tests against measurement. So it makes the real CuCl, CuBr and CuI unstable, and halides with less Cu too stable.", "r²SCAN+rVV10 puts Cu's and Ag's filled d levels too high, so such a compound's gap is typically 1 to 2 eV too narrow, and can close."], "structure": {"cell": {"a": 7.94, "b": 6.059, "c": 8.207, "beta": 102.93}, "sites": [["Cs", "2e", 0.1599, 0.25, 0.3328], ["Cu", "4f", 0.3611, 0.5369, 0.8743], ["I", "2e", 0.1119, 0.25, 0.8567], ["I", "2e", 0.6599, 0.25, 0.403], ["Br", "2e", 0.606, 0.25, 0.8645]], "relaxed_in": "r²SCAN+rVV10", "before_relaxation": {"source": "a calculated one from the Alexandria database", "space_group": "P2_1/m", "cell": {"a": 8.318, "b": 6.191, "c": 8.612, "beta": 105.69}, "sites": [["Cs", "2e", 0.1674, 0.25, 0.3237], ["Cu", "4f", 0.3569, 0.5392, 0.8729], ["I", "2e", 0.1209, 0.25, 0.8575], ["I", "2e", 0.6643, 0.25, 0.3948], ["Br", "2e", 0.5969, 0.25, 0.8722]]}}, "values": {"formation_energy_eV_per_atom": -0.781, "energy_above_hull_meV_per_atom": 34, "cohesive_energy_eV_per_atom": 3.02, "band_gap_eV": 2.22, "gap_is_direct": true, "least_direct_gap_eV": 2.22, "density_g_per_cm3": 5.12, "volume_Å3_per_atom": 32.07, "magnetic_order": "none", "formation_energy_with_spin_orbit_eV_per_atom": -0.771, "band_gap_with_spin_orbit_eV": 2.18, "least_direct_gap_with_spin_orbit_eV": 2.18, "dimensions_of_bonding": 3, "is_polar": false, "nearest_neighbours_Å": {"Cu–Br": 2.47, "Cu–I": 2.59, "Cs–I": 3.81}, "neighbours": {"Cs": "8 I at 3.81 to 4.40 Å, 2 Br at 4.07 Å and 2 Cu at 4.30 Å", "Cu": "2 Br at 2.47 and 2.62 Å, 2 Cu at 2.58 and 2.70 Å and 2 I at 2.59 and 2.61 Å [CuBr₂I₂ tetrahedron, angles 97 to 118°]", "I1": "2 Cu at 2.61 Å (83° apart) and 4 Cs (3 at 3.84 and 1 at 4.40 Å)", "I2": "2 Cu at 2.59 Å (60° apart) and 4 Cs (2 at 3.81, 1 at 3.88 and 1 at 4.14 Å)", "Br": "4 Cu (2 at 2.47 and 2 at 2.62 Å) and 2 Cs at 4.07 Å"}, "lowest_mixture_of_other_formulas": [{"formula": "Cu4I5", "space_group": "I-4", "share_of_atoms": 0.6, "formation_energy_eV_per_atom": -0.215, "structure_is_from": "OQMD"}, {"formula": "CsBr", "space_group": "Pm-3m", "share_of_atoms": 0.333, "formation_energy_eV_per_atom": -2.06, "structure_is_from": "the Materials Project"}, {"formula": "Cu", "share_of_atoms": 0.067}], "energy_above_that_mixture_meV_per_atom": 34}, "notes_on_the_results": {"notes": ["Through its 2 I and 2 Br, Cu shares edges with 3 Cu, and corners with 2 Cu (Cu–Br–Cu 105°). That count leaves out Cs.", "No moments survive from a start with parallel spins.", "The band gap is direct, at Γ."], "on_the_method": {"known_error": "On compounds with a large volume per atom in our tests, it missed measured formation enthalpies by 0.06 eV per atom and volumes by 1.7% on average. Its competing phases and elements may have used any of our builds. Put on one zero, their energies agreed within 0.13 meV per atom in nine of ten, but about one magnetic run in fifty ended in another state."}}, "run_times": {"relaxation_and_ground_state": ["The learned potential PET-MAD, first guess at the structure, which DFT may not use (12 atoms): 10 s on 4 vCPUs (Intel Xeon).", "Our DFT code, r²SCAN+rVV10 single point, 2 runs (12 atoms): 12 s (18 k-points) and 25 s (24 k-points, spin-polarised) on 4 vCPUs (Intel Xeon).", "Our DFT code, r²SCAN+rVV10 single point (12 atoms, 96 k-points): 20 s on 16 vCPUs (Intel Xeon).", "Our DFT code, r²SCAN+rVV10 relaxation (12 atoms, 24 k-points, 6 steps): 11 s on 16 vCPUs (Intel Xeon).", "Our DFT code, r²SCAN+rVV10 single point with band energies (12 atoms, 24 k-points, bands at 70 k-points): 13 s on 16 vCPUs (Intel Xeon).", "Our DFT code, r²SCAN+rVV10 single point with band energies (12 atoms, 24 k-points, bands at 5 k-points): 13 s on 4 vCPUs (Intel Xeon).", "Our DFT code, r²SCAN+rVV10+SOC single point with band energies (12 atoms, 18 k-points, bands at 12 k-points): 10 s on 16 vCPUs (Intel Xeon).", "Together these used 18 vCPU-minutes."]}}